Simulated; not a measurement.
{"formula": "TlMgPS4", "space_group": "P2_1/m", "property": "Bader charges", "method": {"name": "r²SCAN, with Bader's analysis of the density", "program": "our DFT code", "known_error": "In our tests on over 100 crystals, our DFT code's and VASP's mean charges of an element differed by 0.01 e in the median, and by about 0.3 e at most, in perchlorates, where our DFT code's match a calculation with all the electrons."}, "notes": ["A Bader charge is not an oxidation state: in a salt it's usually smaller, and in an alloy it also counts how the atoms share the space.", "Our own script averages the atoms' charges, and gives any maximum of the density on a bond between two like atoms of a non-metal or metalloid to those atoms.", "The values leave out spin–orbit coupling.", "The remaining notes are on the crystal's structure and ground state.", "The gap in r²SCAN is typically 20 to 30% too narrow, by our tests.", "With spin–orbit coupling a gap in r²SCAN is usually too narrow, so it needn't be nearer the real one than the gap without."], "values": {"mean_charges_e": {"Tl": 0.71, "Mg": 1.72, "P": 1.6, "S": -1.01}, "mean_basin_volumes_Å3": {"Tl": 30.9, "Mg": 6.3, "P": 9.6, "S": 29.2}}, "structure": {"cell": {"a": 6.113, "b": 6.616, "c": 8.502, "beta": 107.91}, "sites": [["Tl", "2e", 0.2362, 0.25, 0.065], ["Mg", "2e", 0.2336, 0.25, 0.5525], ["P", "2e", 0.7823, 0.25, 0.6663], ["S", "2e", 0.5653, 0.25, 0.4318], ["S", "2e", 0.594, 0.25, 0.8257], ["S", "4f", 0.0037, 0.0071, 0.7029]], "relaxed_in": "r²SCAN", "starting_structure": "a calculated one from the Alexandria database"}, "ground_state": {"method": "r²SCAN", "program": "our DFT code", "energy_above_hull_meV_per_atom": 32, "magnetic_order": "none"}, "run_times": {"this_property": ["Our DFT code, r²SCAN single point with Bader charges (14 atoms, 120 k-points): 23 s on 4 vCPUs (Intel Xeon)."]}}